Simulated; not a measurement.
{"formula": "ZnBe2Se3", "space_group": "Cc", "property": "effective masses", "method": {"name": "r²SCAN without spin–orbit coupling or phonons, as the bare bands' conductivity masses, averaged over each edge's carriers at 300 K", "program": "The DFT code and BoltzTraP2 26.3.1", "known_error": "In our tests against HSE06 with spin–orbit coupling, r²SCAN's mean masses were 8% off for the electrons of 12 semiconductors and 13% off for the holes of nine, which were mostly too light."}, "notes": ["A carrier's mass is the harmonic mean over directions.", "The distance to the next band is the least at one k-point, among the states within 0.1 eV of the edge.", "Coordinates of k are in the reciprocal axes of the conventional cell.", "The remaining notes are on the crystal's structure and ground state.", "The gap in r²SCAN is typically 20 to 30% too narrow, by our tests."], "values": {"electron_mass_mₑ": 0.38, "electron_masses_by_direction_mₑ": {"along b": 0.28, "at 35° from the normal to the bc plane": 0.33, "at 35° from c": 0.8}, "electron_density_of_states_mass_mₑ": 0.44, "effective_density_of_conduction_states_at_300_K_per_cm3": 7.4e+18, "conduction_bottom_at": "zone-boundary point k = (0, 1, 0)", "distance_to_the_next_conduction_band_eV": 0.73, "hole_mass_mₑ": 0.63, "hole_masses_by_direction_mₑ": {"at 5° from the normal to the ab plane": 0.37, "at 5° from a": 0.85, "along b": 1.1}, "hole_density_of_states_mass_mₑ": 1.3, "effective_density_of_valence_states_at_300_K_per_cm3": 3.5e+19, "valence_top_at": "Γ", "distance_to_the_next_valence_band_eV": 0.01}, "structure": {"cell": {"a": 6.517, "b": 11.323, "c": 6.505, "beta": 109.11}, "sites": [["Zn", "4a", 0, 0.0863, 0], ["Be", "4a", 0.0002, 0.4167, 0.9988], ["Be", "4a", 0.498, 0.2457, 0.9981], ["Se", "4a", 0.3606, 0.4049, 0.1067], ["Se", "4a", 0.3652, 0.2379, 0.63], ["Se", "4a", 0.3953, 0.0817, 0.1319]], "relaxed_in": "r²SCAN", "starting_structure": "a calculated one from the Alexandria database"}, "ground_state": {"method": "r²SCAN", "program": "dft", "energy_above_hull_meV_per_atom": 14, "magnetic_order": "none"}, "run_times": {"this_property": ["r²SCAN single point with band energies, 5 runs (12 atoms, 36 k-points): from 7 s (bands at 88 k-points) to 56 s (bands at 320 k-points) on 16 vCPUs, summing to 2.4 min.", "BoltzTraP2, band interpolation and Boltzmann transport (12 atoms, 4 bands, 583 irreducible k-points): 6 s on 4 vCPUs (AMD EPYC).", "Together these used 38 vCPU-minutes."]}}